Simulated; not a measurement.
{"material": "amorphous SiO₂/largely crystalline HfO₂ with an oxide layer of 50% Ga and 50% Lu", "family": "dipole layers between amorphous silica and largely crystalline hafnia", "design": {"dopant": "Ga", "codopant": "Lu", "share": 50}, "added_cations_1e14_per_cm2": {"Ga": 3.63, "Lu": 3.63}, "method": "Learned potentials made this structure. NEP89 quenched the two films, and PET-MAD relaxed them, and then, with every mass set to 25 u, melted the middle of the stack at 5000 K, held it at 3200 K for 4.5 ps, cooled it to 1400 K in 9 ps and then to 100 K, and relaxed it. r²SCAN at 500 eV (PAW, Γ point, dipole correction) then relaxed it for up to 12 steps, towards 0.12 eV/Å. Atoms tagged 0 stayed where the potentials put them, and those tagged 2 moved as one body. The undoped stacks' and crystalline oxides' values were calculated beforehand in the DFT code, with the same PAW files. A threshold shift is the vacuum step of a blank, which is the same stack with a layer of HfO₂, less this stack's.", "check_against_measurements": "This method missed its check: for six elements, differences between mean shifts were 0.32 V off, where 0.25 was allowed and predicting no change gives 0.44. That supports a large change's direction, and not its size. The other quantities are unchecked. No measured shift was compared for Ga. No measured shift was compared for Lu.", "limits": "There is no silicon channel, gate metal or fixed charge, and the layer was put at the interface by hand. The potentials have no explicit long-range electrostatics. PET-MAD's energies favour large dipoles more than r²SCAN's do, so it probably exaggerates differences between layers. The slab's free faces can set its gap. The melt's height is fixed by an assumed volume for each oxide, which the added thickness mostly repeats.", "note": "This is one small glass. Its step scatters from glass to glass by 0.6 to 1.2 V, depending on the layer, so only the mean of many is a prediction. A state's shares are as the DFT code divides it among the atoms, and another division would give other shares.", "zero_of_the_shifts": "The blank only adds HfO₂ to HfO₂, which should shift nothing, yet its vacuum step lies 0.26 ± 0.05 V from that of the stack with no layer, for an unknown cause. So the zero of these shifts is unsure by about that much, and those from the blank were mostly more negative than the measured ones.", "threshold_shift_of_all_cells_V": {"mean": 0.022, "standard_error": 0.071, "cells": 127, "mean_from_the_stack_with_no_layer": 0.288}, "r2SCAN": {"vacuum_step_hafnia_less_silica_eV": -0.184, "slab_gap_eV": 3.787, "highest_filled_state_shares": {"O": 0.95, "Si": 0.0, "Hf": 0.05, "Ga": 0.0, "Lu": 0.0}, "lowest_empty_state_shares": {"O": 0.62, "Si": 0.07, "Hf": 0.07, "Ga": 0.18, "Lu": 0.06}, "threshold_shift_V": -1.424, "largest_force_left_eV_per_angstrom": 0.689, "dopants": {"Ga": {"effective_coordination_number": 3.77, "oxygen_bond_angstrom": 1.832, "share_of_its_oxygens_on_Si": 0.31, "share_of_its_oxygens_on_Hf": 0.62}, "Lu": {"effective_coordination_number": 5.06, "oxygen_bond_angstrom": 2.183, "share_of_its_oxygens_on_Si": 0.31, "share_of_its_oxygens_on_Hf": 0.69}}, "Si_O_Si_bridges": 46, "oxygens_on_one_Si": 5, "O_O_bonds": 0}, "structure_from_the_learned_potentials": {"cell_angstrom": [10.5, 10.5, 29.0], "elements": "O O O Si O Si O Si O O O Si Si O Si O Si O O Si O O O Si Si O O O Si Si O Si O Si O Si O Si O Si O O Si O Si O O O O Si O O O O O O O O O O Si O Si O Si O O O O O Si O Hf Hf O Hf O O O O O O Hf O Hf Hf O Hf O Hf O O O O O Hf Hf Hf O O Hf O Hf O O O O Hf Hf O O O Hf O O O Hf O O Hf O O O Hf O O O O O O Hf O Hf O O O Hf O O Hf O O Hf O O Ga Ga O O O O O O O Lu Ga O Lu O Ga Lu Lu O O", "tags": "11101001101000111110100100000011100101010110010010110101001111001000111022211212212212111122111211121212112121212212112221222121211121221212122111111111111111111111", "positions_angstrom": [[2.64, 5.868, 10.07], [3.687, 1.883, 11.901], [4.581, 0.326, 9.943], [3.048, 6.274, 8.566], [5.598, 5.518, 9.529], [3.704, 4.766, 6.101], [3.866, 1.414, 7.612], [4.397, 0.436, 11.555], [2.009, 7.424, 11.988], [5.513, 8.206, 5.487], [6.79, 5.711, 11.841], [8.765, 9.824, 6.419], [5.03, 0.634, 8.428], [2.208, 0.648, 5.663], [2.078, 9.063, 11.821], [5.798, 0.324, 12.349], [5.602, 7.073, 9.074], [8.082, 9.927, 11.648], [8.409, 1.605, 9.99], [8.962, 6.721, 6.61], [4.442, 6.763, 11.958], [8.94, 5.704, 7.89], [10.147, 10.12, 5.575], [2.985, 6.174, 11.622], [7.987, 1.631, 8.406], [7.657, 6.452, 5.64], [0.04, 3.918, 9.047], [5.44, 9.821, 7.537], [5.764, 9.775, 5.93], [8.961, 4.293, 8.687], [1.071, 9.703, 12.896], [6.922, 9.746, 12.777], [1.189, 1.459, 8.982], [3.611, 1.467, 6.011], [2.461, 5.691, 5.498], [5.995, 7.133, 11.794], [8.666, 0.412, 7.609], [0.152, 2.675, 12.686], [1.766, 6.825, 7.745], [0.97, 10.36, 9.217], [6.324, 6.992, 7.684], [7.935, 4.324, 9.971], [3.744, 3.343, 11.163], [6.371, 1.542, 8.479], [6.106, 6.777, 6.078], [9.458, 1.444, 12.421], [8.414, 3.063, 7.757], [5.112, 5.533, 5.675], [3.558, 9.687, 12.13], [1.471, 6.856, 6.136], [6.229, 7.871, 10.332], [10.099, 10.236, 10.104], [4.819, 0.511, 5.335], [3.101, 4.545, 12.174], [8.879, 8.308, 7.015], [5.37, 3.547, 10.977], [3.632, 4.993, 7.722], [3.628, 3.132, 5.689], [9.053, 4.602, 16.604], [1.917, 9.506, 10.231], [9.047, 0.536, 11.012], [6.457, 8.203, 12.886], [1.202, 9.896, 6.081], [1.726, 8.403, 5.602], [6.481, 4.695, 10.593], [1.096, 9.805, 7.686], [4.09, 7.516, 8.765], [7.354, 10.024, 5.602], [10.357, 4.104, 13.29], [2.773, 3.292, 9.849], [1.176, 2.909, 9.694], [10.402, 6.494, 5.869], [4.073, 9.422, 23.231], [9.33, 9.418, 23.243], [5.22, 0.67, 23.665], [3.216, 9.541, 19.627], [1.633, 4.159, 19.948], [0.294, 2.418, 21.847], [10.0, 9.57, 17.682], [5.546, 5.921, 21.846], [5.216, 4.172, 23.66], [4.574, 2.647, 17.922], [4.069, 5.919, 23.231], [8.076, 2.418, 21.66], [5.625, 0.972, 18.144], [1.411, 0.67, 22.129], [6.934, 7.548, 20.031], [2.64, 6.641, 16.071], [1.556, 0.525, 19.846], [8.045, 5.782, 19.608], [0.297, 9.419, 21.848], [8.071, 5.921, 21.66], [1.464, 7.677, 19.962], [6.987, 4.041, 20.042], [4.143, 0.884, 19.67], [1.406, 7.668, 22.125], [2.904, 6.066, 19.551], [3.159, 2.685, 19.522], [4.113, 7.7, 19.926], [2.78, 0.674, 23.604], [0.895, 0.594, 17.913], [10.473, 7.664, 23.658], [4.972, 4.542, 17.42], [5.216, 7.67, 23.662], [2.076, 0.401, 15.948], [0.895, 4.033, 16.03], [8.034, 0.67, 23.622], [5.701, 7.724, 18.5], [4.071, 2.419, 23.233], [3.554, 8.264, 15.527], [2.819, 5.916, 21.642], [6.535, 5.781, 18.2], [1.407, 4.168, 22.126], [2.825, 9.43, 21.644], [4.146, 4.486, 19.437], [5.551, 9.422, 21.852], [8.215, 2.474, 19.495], [9.929, 1.998, 18.325], [2.776, 4.171, 23.6], [9.328, 2.415, 23.243], [0.291, 5.916, 21.843], [9.946, 0.227, 15.143], [8.031, 7.67, 23.617], [6.661, 4.17, 22.142], [10.473, 4.166, 23.661], [3.631, 4.708, 15.958], [2.824, 2.417, 21.642], [9.422, 4.286, 19.374], [2.777, 7.672, 23.594], [9.189, 6.838, 18.276], [0.421, 7.8, 18.153], [8.036, 2.676, 14.541], [9.325, 5.916, 23.242], [4.817, 9.506, 18.249], [8.03, 4.169, 23.616], [8.08, 9.427, 21.661], [0.44, 3.934, 18.021], [10.477, 0.667, 23.664], [1.91, 2.46, 17.961], [6.666, 0.671, 22.146], [6.994, 8.217, 16.958], [5.55, 2.42, 21.853], [6.661, 7.671, 22.143], [6.943, 0.919, 19.826], [1.254, 1.996, 13.685], [1.139, 0.251, 14.388], [8.654, 1.095, 14.21], [0.735, 7.413, 16.196], [7.561, 10.103, 14.218], [5.086, 0.507, 16.264], [2.148, 9.303, 17.94], [1.918, 5.862, 14.346], [1.573, 5.886, 17.984], [0.699, 2.704, 11.198], [8.719, 9.026, 15.918], [3.673, 9.893, 16.269], [4.122, 6.498, 17.705], [10.314, 5.592, 14.881], [7.27, 2.28, 17.638], [7.758, 3.298, 16.182], [2.332, 3.823, 14.576], [7.617, 6.211, 16.379], [6.361, 4.517, 15.951], [8.834, 7.158, 14.972]]}, "structure_after_r2SCAN": {"cell_angstrom": [10.5, 10.5, 29.0], "elements": "O O O Si O Si O Si O O O Si Si O Si O Si O O Si O O O Si Si O O O Si Si O Si O Si O Si O Si O Si O O Si O Si O O O O Si O O O O O O O O O O Si O Si O Si O O O O O Si O Hf Hf O Hf O O O O O O Hf O Hf Hf O Hf O Hf O O O O O Hf Hf Hf O O Hf O Hf O O O O Hf Hf O O O Hf O O O Hf O O Hf O O O Hf O O O O O O Hf O Hf O O O Hf O O Hf O O Hf O O Ga Ga O O O O O O O Lu Ga O Lu O Ga Lu Lu O O", "tags": "11101001101000111110100100000011100101010110010010110101001111001000111022211212212212111122111211121212112121212212112221222121211121221212122111111111111111111111", "positions_angstrom": [[2.664, 5.86, 10.101], [3.745, 1.884, 11.843], [4.644, 0.302, 9.942], [3.048, 6.274, 8.566], [5.62, 5.51, 9.508], [3.704, 4.766, 6.101], [3.866, 1.414, 7.612], [4.461, 0.446, 11.545], [1.956, 7.618, 11.657], [5.513, 8.206, 5.487], [6.71, 5.701, 11.848], [8.765, 9.824, 6.419], [5.03, 0.634, 8.428], [2.208, 0.648, 5.663], [2.105, 9.205, 11.659], [5.868, 0.322, 12.324], [5.591, 7.063, 9.076], [8.082, 9.836, 11.468], [8.435, 1.6, 9.965], [8.962, 6.721, 6.61], [4.347, 6.772, 12.056], [8.94, 5.704, 7.89], [10.147, 10.12, 5.575], [2.831, 6.201, 11.77], [7.987, 1.631, 8.406], [7.657, 6.452, 5.64], [0.04, 3.918, 9.047], [5.44, 9.821, 7.537], [5.764, 9.775, 5.93], [8.961, 4.293, 8.687], [0.997, 9.813, 12.663], [6.988, 9.715, 12.668], [1.131, 1.549, 8.716], [3.611, 1.467, 6.011], [2.461, 5.691, 5.498], [5.885, 7.119, 11.819], [8.666, 0.412, 7.609], [0.128, 2.639, 12.447], [1.766, 6.825, 7.745], [1.002, 10.484, 9.131], [6.324, 6.992, 7.684], [7.968, 4.354, 9.985], [3.816, 3.308, 11.023], [6.371, 1.542, 8.479], [6.106, 6.777, 6.078], [9.51, 1.359, 12.282], [8.414, 3.063, 7.757], [5.112, 5.533, 5.675], [3.568, 9.754, 12.164], [1.471, 6.856, 6.136], [6.156, 7.856, 10.361], [10.146, 10.227, 9.993], [4.819, 0.511, 5.335], [3.198, 4.438, 12.038], [8.879, 8.308, 7.015], [5.442, 3.468, 10.843], [3.632, 4.993, 7.722], [3.628, 3.132, 5.689], [9.029, 4.633, 15.976], [2.071, 9.834, 10.142], [9.07, 0.466, 10.91], [6.426, 8.215, 12.867], [1.202, 9.896, 6.081], [1.726, 8.403, 5.602], [6.493, 4.688, 10.576], [1.096, 9.805, 7.686], [4.09, 7.516, 8.765], [7.354, 10.024, 5.602], [10.292, 4.132, 12.814], [2.831, 3.239, 9.716], [1.226, 2.912, 9.566], [10.402, 6.494, 5.869], [3.962, 9.505, 22.68], [9.219, 9.5, 22.692], [5.109, 0.752, 23.114], [3.132, 9.65, 19.086], [1.5, 4.199, 19.355], [0.183, 2.5, 21.295], [9.858, 9.596, 17.408], [5.435, 6.004, 21.294], [5.105, 4.254, 23.109], [4.388, 2.638, 17.288], [3.958, 6.001, 22.679], [7.965, 2.5, 21.109], [5.587, 1.076, 17.627], [1.3, 0.752, 21.577], [6.821, 7.637, 19.453], [2.624, 6.673, 15.553], [1.539, 0.757, 19.29], [7.949, 5.89, 19.052], [0.186, 9.501, 21.296], [7.96, 6.003, 21.108], [1.323, 7.62, 19.472], [6.901, 4.159, 19.499], [4.108, 0.947, 19.144], [1.295, 7.75, 21.573], [2.838, 6.112, 19.023], [2.967, 2.666, 18.924], [4.008, 7.802, 19.35], [2.669, 0.756, 23.052], [0.751, 0.62, 17.356], [10.362, 7.746, 23.107], [4.924, 4.549, 16.932], [5.105, 7.752, 23.11], [2.383, 0.383, 15.552], [0.991, 4.468, 15.477], [7.923, 0.752, 23.07], [5.59, 7.788, 17.918], [3.96, 2.501, 22.681], [3.628, 8.252, 15.052], [2.708, 5.998, 21.09], [6.444, 5.849, 17.645], [1.296, 4.25, 21.574], [2.714, 9.512, 21.092], [4.02, 4.475, 18.887], [5.44, 9.504, 21.3], [8.152, 2.587, 18.979], [9.804, 2.084, 17.782], [2.666, 4.253, 23.048], [9.217, 2.497, 22.691], [0.18, 5.999, 21.291], [10.134, 0.359, 15.132], [7.92, 7.752, 23.065], [6.55, 4.252, 21.591], [10.362, 4.248, 23.109], [3.633, 4.807, 15.44], [2.713, 2.499, 21.091], [9.326, 4.405, 18.778], [2.666, 7.754, 23.042], [9.072, 6.916, 17.622], [0.382, 7.83, 17.678], [7.975, 2.597, 14.103], [9.214, 5.998, 22.69], [4.648, 9.593, 17.584], [7.919, 4.251, 23.065], [7.969, 9.509, 21.109], [0.34, 4.043, 17.432], [10.366, 0.749, 23.112], [1.736, 2.539, 17.296], [6.555, 0.753, 21.594], [6.889, 8.254, 16.41], [5.439, 2.502, 21.301], [6.55, 7.753, 21.592], [6.886, 0.996, 19.248], [1.16, 2.069, 13.577], [1.263, 0.272, 14.15], [8.812, 1.091, 14.102], [0.741, 7.527, 15.632], [7.793, 10.072, 14.022], [5.432, 0.534, 15.66], [1.875, 9.335, 17.6], [2.083, 5.949, 13.498], [1.526, 5.989, 17.458], [0.839, 2.473, 11.046], [8.775, 8.947, 15.63], [4.021, 9.916, 15.623], [4.043, 6.524, 17.189], [10.316, 5.749, 14.26], [7.114, 2.517, 17.182], [7.673, 3.374, 15.657], [2.416, 3.82, 14.097], [7.534, 6.231, 15.805], [6.27, 4.554, 15.39], [8.784, 7.193, 14.455]]}, "run_times": ["melt and quench of 2 cells with the learned potential PET-MAD, 64 runs (164 atoms): 2,019 to 6,539 s each on 4 vCPUs (AMD EPYC, Intel Xeon).", "r²SCAN relaxation, 128 runs (164 atoms): 152 to 1,283 s each on 16 vCPUs (AMD EPYC, Intel Xeon).", "HSE06 single point, 3 runs (164 atoms): 629 to 732 s each on 16 vCPUs (AMD EPYC)."]}